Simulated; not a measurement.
{"subject": "A step of wet etching: the Si–Si bond of Si(SiH₃)(PH₂)(OH)–SiH₃, attacked in water by peracetic acid, as an oxidant, with 3 further water molecules", "context": "The cluster is a free molecule that stands for one site of silicon with phosphorus, with no lattice to hold it. The etchant is met in mixtures of HF, H₂O₂ and acetic acid. Clusters and etchants are crossed systematically, so this needn't be a workable etch, and one step's rate isn't a film's etch rate.", "cluster_smiles": "O[Si:1]([SiH3])(P)[SiH3:2]", "etchant_smiles": "[OH:3][O:4]C(C)=O", "numbered_atoms": "1 is the centre, 2 leaves it, and 3 or an atom like it attacks, and parts from 4. Protons on N, O, S and halogens are free to move, so the names are of the starting forms.", "total_charge": 0, "method": {"search": "A learned potential (OrbMol-v2), with a correction for the solvent that we fitted to DFT, searched at random for the complexes, intermediates and saddles, with protons passing directly or by way of the other molecules. It kept only paths on which the named etchant breaks the named bond, though a water may bind the centre too, and which leave the cluster's other bonds whole. So an attack by another of the molecules, on another bond or on a capping group may be faster. Most of that search ran on a quicker network that we taught to copy the potential, which then refined the lowest. All structures are closed shells, so no path by way of radicals, or of the solid's own electrons and holes, was searched.", "structures_and_vibrations": "B3LYP-D4 in PySCF, in a C-PCM continuum of water with SMD's radii (but at least 2 Å for metals), then converged the lowest candidates, followed each saddle downhill to both its ends by relaxations in short steps, and gave the vibrations, by differences of its forces. Its basis is def2-SVP on H to F, and def2-TZVP on heavier atoms without the main groups' f functions, with diffuse functions on N, chalcogens and halogens. Every structure, vibration and energy here is from DFT or beyond. ", "energies": "Final energies are single points by PySCF, in the def2-TZVPD basis with density fitting, in SMD's continuum of water at 25 °C, with SMD18's radii for Br and I and at least 2 Å for each metal. Elements past Kr have def2's scalar-relativistic core potentials, and there is no other relativity, no spin–orbit coupling and no counterpoise correction. The second continuum is C-PCM, with 1.2 times the van der Waals radii (1.32 Å for H, and at least 2.4 Å for metals) and no surface tensions. The values in a vacuum are on the same structures. There most ions with two or more negative charges don't bind their last electrons, which only the basis holds in. CCSD(T) is a composite estimate of its basis limit in a vacuum, with ωB97M-V's solvation energy added: Hartree–Fock in quadruple zeta, MP2's correlation extrapolated from triple and quadruple zeta (both by PySCF), and Psi4's DLPNO-CCSD(T) less its local MP2 in triple zeta, with its normal cut-offs, but for a tight one on pairs and looser ones on triples. The bases are jun-cc-pV(n+d)Z for H, B to F and Al to Cl, cc-pwCVnZ for the d block, and aug-cc-pwCVnZ less its highest diffuse shell for the heavier p block, with core potentials from Cu on. The d block's outer cores and the heavier p block's d shells are correlated, and other cores are frozen. On 14 small reactions of ours, the local approximation was 0.014 eV (0.6% of their mean size) from canonical CCSD(T) on average, and at most 0.04 eV (3%), and bound every complex a little too weakly.", "charges_and_bond_orders": "Charges, Wiberg's bond orders (both in intrinsic atomic orbitals) and frontier levels are ωB97M-V's in SMD. Atoms are numbered by their lines in that point's own structure, and angles are in degrees.", "free_energies": "A free energy adds to each method's energy the zero-point and thermal terms of a rigid rotor and harmonic oscillator, with Grimme's free-rotor entropy for soft modes, at 1 mol/L. Each state is the lowest arrangement that was found for it, with no symmetry number or entropy of conformers, so values are for one bond. Changes of conformer and of hydrogen bonds, the moves of protons away from an intermediate's centre or within the reactants' and products' complexes, and a metal's uptake of water are all taken to be fast.", "barriers_and_rates": "The barrier is the largest rise in free energy along the path, from the separate reactants, their complex, or any intermediate that is reached before that rise's top. B3LYP-D4, with estimated thermal terms, judges which minima off the path are so reached. But where such a minimum seemed deep enough to raise the barrier, and its way in lay within about 30 kJ/mol of that top, ωB97M-V at 25 °C settles it for all methods. Every method's barrier is along the path that is lowest by ωB97M-V, which needn't be its own lowest. Rates are Eyring's, with no tunnelling or recrossing. The continuum is that of pure water at 25 °C at every temperature, which is a rough stand-in for a hot or concentrated bath, and its own entropy is counted in the energy. Bringing molecules together costs a gas's entropy here, so a barrier from the separate reactants probably grows too fast with temperature, by roughly 15 kJ/mol in 100 K, and these rates give no reliable activation energy."}, "known_errors": "These calculations missed their check against measurements, in every method. On 31 measured rates of molecules in water, ωB97M-V's barriers are 13 kJ/mol (17%) off on average, which is over a hundredfold in rate. It orders 49 of 53 clearly different pairs of molecules' rates rightly, but its differences are about as far off as the measured ones are large. Against 19 etch rates of Si, Ge and their compounds, each taken as one site's barrier, it's 27 kJ/mol (30%) off, and orders only 16 of 21 clear pairs rightly, so it doesn't predict selectivities. Its 22 activation energies are 30 kJ/mol (51%) too low on average. No molecule tested an oxidation, fluoride's attack on Si, or any bond of Si or Ge but Si–O, and nothing tested HfO₂, ZrO₂, a low-k film or any III–V compound but AlN. For Si–Si and Si–H bonds, ωB97M-V's barriers are 4 kJ/mol (5%) off on average against five etch rates of silicon, in baths with no oxidant. In our oxidations by peroxides, ωB97M-V is on average 14 kJ/mol (about 12% of the barrier) above CCSD(T) at 100 highest saddles whose O–O is over 1.7 Å, by up to 49, but on average level with it at 292 shorter ones. So a barrier with a long O–O is probably too high, and its choice between two mechanisms with unlike O–O lengths is unreliable. The products' complex is the lowest oxidised form that was found, which may lie further steps beyond the last saddle. In our own tests, three new searches in place of the one, with an earlier and less thorough way of following them up, moved 102 barriers by 4 kJ/mol (6%) on average, 13 of them by over 10, and by at most 26. Converging and vibrating the structures again in a triple-zeta basis on every atom moved 21 smaller cases' barriers by 1.2 kJ/mol (1.4%) on average, and by at most 4. The forces leave out the grid's response. Adding it, on a finer grid, moved 34 structures' free energies by 0.3 kJ/mol on average (0.4% of a typical barrier), and by at most 3.", "separate_reactants": {"about": "The zero of every level is the cluster alone at 1 mol/L, and the etchant together with its waters at 1 mol/L, each in the continuum.", "cluster": {"centre": "Si2", "centre's_charge": 0.65, "centre's_neighbours": [{"atoms": "Si2–Si4", "group": "SiH₃, which leaves", "length_ang": 2.347, "bond_order": 0.97, "charge": 0.38}, {"atoms": "Si2–O1", "group": "OH", "length_ang": 1.676, "bond_order": 0.74, "charge": -0.9, "hydrogen_bonds_accepted": 0, "angle_from_the_leaving_atom": 105}, {"atoms": "Si2–Si3", "group": "SiH₃", "length_ang": 2.354, "bond_order": 0.95, "charge": 0.35, "angle_from_the_leaving_atom": 111}, {"atoms": "Si2–P5", "group": "PH₂", "length_ang": 2.27, "bond_order": 0.98, "charge": -0.15, "angle_from_the_leaving_atom": 108}], "highest_filled_eV": -9.195, "lowest_empty_eV": 0.845}, "etchant_with_its_waters": {"molecules": "C₂H₄O₃ + 3 H₂O", "highest_filled_eV": -11.032}}, "mechanism": "oxidation in several steps", "lowest_path_found": [{"point": "the reactants' complex", "molecules": "Si₃H₉PO + C₂H₄O₃ + 3 H₂O", "free_energy_at_25_C_kJ_per_mol": {"ωB97M-V": 21.3, "PBE0-D3(BJ)": 15.5, "r²SCAN-D4": 18.3, "LC-ωPBE-D3(BJ)": 19.0, "ωB97M-V in C-PCM": 26.2}, "energy_without_thermal_terms_by_ωB97M-V_kJ_per_mol": -35.6, "centre": "Si2", "centre's_charge": 0.65, "centre's_neighbours": [{"atoms": "Si2–Si5", "group": "SiH₃, which leaves", "length_ang": 2.354, "bond_order": 0.95, "charge": 0.36}, {"atoms": "Si2–O1", "group": "OH", "length_ang": 1.671, "bond_order": 0.74, "charge": -0.88, "hydrogen_bonds_accepted": 1, "angle_from_the_leaving_atom": 110}, {"atoms": "Si2–Si3", "group": "SiH₃", "length_ang": 2.345, "bond_order": 0.96, "charge": 0.38, "angle_from_the_leaving_atom": 112}, {"atoms": "Si2–P4", "group": "PH₂", "length_ang": 2.279, "bond_order": 0.94, "charge": -0.15, "angle_from_the_leaving_atom": 106}]}, {"point": "saddle 1", "what": "Between the two ends of its descents, Si2–O6 forms and H28 moves from O6 to O11.", "unstable_mode_per_cm": "294i", "that_mode_mostly_changes": ["O6–H28", "O11–H28"], "free_energy_at_25_C_kJ_per_mol": {"ωB97M-V": 76.7, "PBE0-D3(BJ)": 75.1, "r²SCAN-D4": 67.2, "LC-ωPBE-D3(BJ)": 77.9, "ωB97M-V in C-PCM": 87.3}, "energy_without_thermal_terms_by_ωB97M-V_kJ_per_mol": 21.8, "centre": "Si2", "centre's_charge": 0.72, "centre's_neighbours": [{"atoms": "Si2–Si5", "group": "SiH₃, which leaves", "length_ang": 2.355, "bond_order": 0.94, "charge": 0.34}, {"atoms": "Si2–O1", "group": "OH", "length_ang": 1.701, "bond_order": 0.69, "charge": -0.86, "hydrogen_bonds_accepted": 1, "angle_from_the_leaving_atom": 118}, {"atoms": "Si2–Si3", "group": "SiH₃", "length_ang": 2.346, "bond_order": 0.94, "charge": 0.36, "angle_from_the_leaving_atom": 120}, {"atoms": "Si2–P4", "group": "PH₂", "length_ang": 2.368, "bond_order": 0.8, "charge": -0.27, "angle_from_the_leaving_atom": 94}, {"atoms": "Si2–O6", "group": "O(O)", "length_ang": 2.208, "bond_order": 0.22, "charge": -0.47, "hydrogen_bonds_accepted": 1, "angle_from_the_leaving_atom": 82}], "other_changing_bonds": [{"atoms": "O6–H28", "length_ang": 1.3, "bond_order": 0.34}, {"atoms": "O11–H28", "length_ang": 1.133, "bond_order": 0.5}]}, {"point": "intermediate 1", "what": "an adduct", "molecules": "Si₃C₂H₁₂PO₄⁻ + H₃O⁺ + 2 H₂O", "free_energy_at_25_C_kJ_per_mol": {"ωB97M-V": 70.2, "PBE0-D3(BJ)": 69.3, "r²SCAN-D4": 55.2, "LC-ωPBE-D3(BJ)": 78.5, "ωB97M-V in C-PCM": 77.7}, "energy_without_thermal_terms_by_ωB97M-V_kJ_per_mol": 3.3, "centre": "Si2", "centre's_charge": 0.81, "centre's_neighbours": [{"atoms": "Si2–Si5", "group": "SiH₃, which leaves", "length_ang": 2.37, "bond_order": 0.89, "charge": 0.32}, {"atoms": "Si2–O1", "group": "OH", "length_ang": 1.722, "bond_order": 0.64, "charge": -0.83, "hydrogen_bonds_accepted": 1, "angle_from_the_leaving_atom": 124}, {"atoms": "Si2–Si3", "group": "SiH₃", "length_ang": 2.358, "bond_order": 0.92, "charge": 0.32, "angle_from_the_leaving_atom": 119}, {"atoms": "Si2–P4", "group": "PH₂", "length_ang": 2.437, "bond_order": 0.72, "charge": -0.33, "angle_from_the_leaving_atom": 89}, {"atoms": "Si2–O6", "group": "O(O)", "length_ang": 1.864, "bond_order": 0.42, "charge": -0.52, "hydrogen_bonds_accepted": 1, "angle_from_the_leaving_atom": 84}]}, {"point": "saddle 2", "what": "Between the two ends of its descents, Si5–O6 forms, Si2–Si5 breaks and O6–O7 breaks.", "unstable_mode_per_cm": "414i", "that_mode_mostly_changes": ["O6–O7", "Si5–O6"], "free_energy_at_25_C_kJ_per_mol": {"ωB97M-V": 88.5, "PBE0-D3(BJ)": 78.0, "r²SCAN-D4": 46.5, "LC-ωPBE-D3(BJ)": 106.2, "ωB97M-V in C-PCM": 96.9}, "energy_without_thermal_terms_by_ωB97M-V_kJ_per_mol": 23.2, "centre": "Si2", "centre's_charge": 0.87, "centre's_neighbours": [{"atoms": "Si2–Si5", "group": "SiH₃, which leaves", "length_ang": 2.418, "bond_order": 0.78, "charge": 0.34}, {"atoms": "Si2–O1", "group": "OH", "length_ang": 1.721, "bond_order": 0.64, "charge": -0.84, "hydrogen_bonds_accepted": 1, "angle_from_the_leaving_atom": 127}, {"atoms": "Si2–Si3", "group": "SiH₃", "length_ang": 2.358, "bond_order": 0.92, "charge": 0.31, "angle_from_the_leaving_atom": 118}, {"atoms": "Si2–P4", "group": "PH₂", "length_ang": 2.412, "bond_order": 0.72, "charge": -0.3, "angle_from_the_leaving_atom": 92}, {"atoms": "Si2–O6", "group": "O(O)", "length_ang": 1.782, "bond_order": 0.5, "charge": -0.53, "hydrogen_bonds_accepted": 1, "angle_from_the_leaving_atom": 75}], "other_changing_bonds": [{"atoms": "Si5–O6", "length_ang": 2.615, "bond_order": 0.12}, {"atoms": "O6–O7", "length_ang": 1.594, "bond_order": 0.79}]}, {"point": "the products' complex", "molecules": "Si₃H₉PO₂ + C₂H₄O₂ + 3 H₂O", "free_energy_at_25_C_kJ_per_mol": {"ωB97M-V": -509.6, "PBE0-D3(BJ)": -483.1, "r²SCAN-D4": -492.3, "LC-ωPBE-D3(BJ)": -499.5, "ωB97M-V in C-PCM": -506.1}, "energy_without_thermal_terms_by_ωB97M-V_kJ_per_mol": -579.7, "centre": "Si2", "centre's_charge": 1.17, "centre's_neighbours": [{"atoms": "Si2–Si5", "group": "SiH₃(O), which leaves", "length_ang": 3.171, "bond_order": 0, "charge": 1.02}, {"atoms": "Si2–O1", "group": "OH", "length_ang": 1.653, "bond_order": 0.77, "charge": -0.9, "hydrogen_bonds_accepted": 1}, {"atoms": "Si2–Si3", "group": "SiH₃", "length_ang": 2.356, "bond_order": 0.92, "charge": 0.34}, {"atoms": "Si2–P4", "group": "PH₂", "length_ang": 2.265, "bond_order": 0.94, "charge": -0.17}, {"atoms": "Si2–O6", "group": "O(Si)", "length_ang": 1.644, "bond_order": 0.72, "charge": -1.0, "hydrogen_bonds_accepted": 0}]}], "barrier": {"at_25_C_kJ_per_mol": {"ωB97M-V": 88.5, "PBE0-D3(BJ)": 78.0, "r²SCAN-D4": 67.2, "LC-ωPBE-D3(BJ)": 106.2, "ωB97M-V in C-PCM": 96.9}, "range_over_the_methods_kJ_per_mol": 39.0, "that_range_as_percent_of_ωB97M-V's_barrier": 44, "by_ωB97M-V_it_runs": "from the separate reactants to saddle 2", "its_parts_by_ωB97M-V_kJ_per_mol": {"energy_in_a_vacuum": 23.4, "the_continuum": -0.2, "zero_point_energy": 6.0, "thermal_enthalpy": -2.8, "minus_T_times_entropy": 62.1}, "the_same_rise_by_the_structures'_B3LYP-D4_kJ_per_mol": 77.7}, "rates": [{"celsius": 25, "barrier_by_ωB97M-V_kJ_per_mol": 88.5, "log10_of_the_rate_per_second_with_1_mol_per_L_of_etchant": {"ωB97M-V": -2.7, "PBE0-D3(BJ)": -0.9, "r²SCAN-D4": 1.0, "LC-ωPBE-D3(BJ)": -5.8, "ωB97M-V in C-PCM": -4.2}, "log10_of_the_dilute_rate_constant_from_the_separate_reactants_by_ωB97M-V_L_per_mol_s": -2.7}, {"celsius": 80, "barrier_by_ωB97M-V_kJ_per_mol": 100.0, "log10_of_the_rate_per_second_with_1_mol_per_L_of_etchant": {"ωB97M-V": -1.9, "PBE0-D3(BJ)": -0.4, "r²SCAN-D4": 1.3, "LC-ωPBE-D3(BJ)": -4.5, "ωB97M-V in C-PCM": -3.2}}], "net_reaction": {"about": "That bond's reaction with the neutral reagent, between separate molecules in the continuum with no explicit water, each at 1 mol/L but for water, which is pure. The path's own products may differ from these, as by taking up water. Against eight measured equilibria, ωB97M-V's net reactions are 28 kJ/mol (109%) too favourable for the four in which HF replaces a borate's OH, and 6 (47%) off on average for the rest.", "smiles": "CC(=O)OO + O[Si]([SiH3])([SiH3])P >> CC(=O)O + O[Si]([SiH3])(P)O[SiH3]", "free_energy_at_25_C_kJ_per_mol": {"ωB97M-V": -528.7, "PBE0-D3(BJ)": -498.8, "r²SCAN-D4": -506.5, "LC-ωPBE-D3(BJ)": -518.4, "CCSD(T)": -534.6, "ωB97M-V in C-PCM": -528.8}, "energy_without_thermal_terms_by_ωB97M-V_kJ_per_mol": -535.6}, "other_saddles_or_held_points": {"about": "These are the structures' own B3LYP-D4 energies, with no thermal terms, above the reactants' complex. None is on the paths above.", "list": [{"between": ["the products' complex", "an adduct"], "is_a_saddle": true, "energy_kJ_per_mol": 69.1, "changing_bonds_ang": ["O–H 1.05", "Si–Si 2.42", "Si–O 2.60", "O–O 1.62", "O–H 1.47"]}]}, "starts_in_the_search": 6024, "series": ["Si(SiH₃)(OH)R–SiH₃, in which what changes is the group R on the centre", "Si(SiH₃)(PH₂)(OH)–SiH₃ with each etchant"], "structures_ang": {"the separate cluster": ["O -1.918 -0.019 -0.529", "Si -0.349 0.055 0.056", "Si 0.765 -1.997 -0.238", "Si 0.691 1.771 -1.161", "P -0.199 0.569 2.262", "H -2.526 -0.655 -0.119", "H 0.119 -3.067 0.571", "H 0.737 -2.408 -1.667", "H 2.183 -1.870 0.192", "H 0.612 1.499 -2.621", "H 0.041 3.081 -0.886", "H 2.121 1.854 -0.766", "H -1.158 1.617 2.219", "H -1.119 -0.430 2.685"], "the reactants' complex": ["O -0.111 -1.319 -0.724", "Si -1.326 -0.254 -1.153", "Si -0.840 0.528 -3.310", "P -1.386 1.448 0.360", "Si -3.424 -1.316 -1.033", "O 2.447 -0.765 -0.870", "O 2.387 0.657 -1.002", "C 2.476 1.312 0.178", "C 2.522 2.791 -0.049", "O 2.530 0.754 1.254", "O 2.431 -1.903 2.162", "O -0.197 -2.478 1.605", "O -1.759 -0.686 3.036", "H -0.183 -1.789 0.173", "H -1.939 1.432 -3.741", "H 0.434 1.292 -3.313", "H -0.731 -0.588 -4.288", "H -0.391 2.269 -0.228", "H -2.492 2.107 -0.239", "H -3.454 -2.515 -1.913", "H -3.709 -1.747 0.362", "H -4.493 -0.379 -1.468", "H -1.394 -0.433 3.898", "H 1.920 3.287 0.724", "H 2.167 3.062 -1.051", "H 3.570 3.116 0.063", "H 2.507 -1.005 1.771", "H 2.632 -1.783 3.103", "H 1.467 -1.008 -0.847", "H -0.742 -1.882 2.172", "H -1.656 0.111 2.480", "H 0.737 -2.318 1.888"], "saddle 1": ["O 0.837 1.933 -0.815", "Si -0.597 1.583 0.031", "Si -2.581 1.324 -1.192", "P -0.956 3.775 0.851", "Si -0.409 0.623 2.173", "O -0.081 -0.472 -0.592", "O -0.026 -0.570 -2.031", "C -0.551 -1.713 -2.529", "C -1.057 -2.745 -1.574", "O -0.553 -1.806 -3.744", "O 2.097 -1.361 0.023", "O 3.209 0.993 0.209", "O 1.885 -2.801 2.225", "H 2.656 -2.755 2.813", "H -2.575 2.275 -2.339", "H -3.719 1.702 -0.310", "H -2.867 -0.034 -1.729", "H -1.366 4.367 -0.377", "H -2.280 3.551 1.315", "H -1.501 1.169 3.025", "H -0.487 -0.861 2.228", "H 0.888 1.033 2.781", "H 0.976 2.872 -1.011", "H -1.441 -3.599 -2.145", "H -1.848 -2.316 -0.943", "H -0.245 -3.067 -0.906", "H 2.043 -1.878 0.884", "H 1.068 -0.969 -0.243", "H 2.388 1.422 -0.139", "H 3.306 1.327 1.114", "H 2.642 -0.526 0.183", "H 1.145 -2.474 2.762"], "intermediate 1": ["O 1.313 1.338 -0.269", "Si 0.134 1.320 0.986", "Si -1.999 2.173 0.453", "P 0.847 3.460 1.908", "Si 0.477 0.337 3.115", "O -0.298 -0.421 0.478", "O -0.684 -0.495 -0.932", "C -1.572 -1.457 -1.211", "C -2.190 -2.226 -0.093", "O -1.797 -1.629 -2.404", "O 1.622 -2.330 0.059", "O 2.205 -0.567 -1.720", "O 0.610 -0.894 -3.721", "H -0.277 -1.144 -3.376", "H -3.048 1.141 0.223", "H -1.929 3.009 -0.781", "H -2.490 3.065 1.541", "H 2.253 3.287 1.767", "H 0.714 4.246 0.726", "H 1.808 0.747 3.649", "H -0.552 0.881 4.046", "H 0.409 -1.148 3.201", "H 1.837 2.153 -0.307", "H -2.948 -2.905 -0.500", "H -2.633 -1.537 0.639", "H -1.410 -2.800 0.429", "H 0.935 -1.727 0.433", "H 2.289 -2.434 0.756", "H 1.850 0.239 -1.188", "H 1.579 -0.714 -2.520", "H 2.071 -1.351 -1.076", "H 0.874 -1.618 -4.310"], "saddle 2": ["O 1.349 1.383 -0.489", "Si 0.153 1.468 0.746", "Si -1.873 2.481 0.088", "P 1.096 3.508 1.620", "Si 0.232 0.411 2.919", "O -0.324 -0.223 0.443", "O -0.654 -0.531 -1.085", "C -1.505 -1.527 -1.256", "C -2.216 -2.107 -0.076", "O -1.650 -1.920 -2.417", "O 0.791 -1.297 -3.684", "O 2.279 -0.700 -1.669", "O 1.561 -2.250 0.255", "H 2.185 -2.302 0.995", "H -2.360 3.411 1.147", "H -2.972 1.516 -0.193", "H -1.682 3.303 -1.142", "H 0.266 3.617 2.768", "H 2.206 2.968 2.326", "H -0.579 1.274 3.822", "H -0.247 -0.986 3.120", "H 1.644 0.453 3.394", "H 1.870 2.184 -0.644", "H -2.947 -2.848 -0.419", "H -2.707 -1.309 0.499", "H -1.483 -2.585 0.591", "H 1.101 -2.082 -4.164", "H -0.105 -1.530 -3.344", "H 1.695 -0.944 -2.479", "H 2.097 -1.400 -0.945", "H 1.908 0.165 -1.261", "H 0.871 -1.603 0.533"], "the products' complex": ["O 1.457 1.593 -0.378", "Si 0.329 1.626 0.829", "Si -1.666 2.678 0.147", "P 1.347 2.784 2.488", "Si 0.295 -1.235 2.196", "O -0.048 0.093 1.286", "O -1.665 -0.196 -1.739", "C -1.770 -1.186 -1.016", "C -3.002 -1.471 -0.209", "O -0.808 -2.076 -0.858", "O 1.556 -1.742 -1.998", "O 3.311 -0.493 -0.347", "O 0.664 0.778 -2.780", "H 1.165 -0.063 -2.798", "H -1.778 3.998 0.825", "H -2.852 1.866 0.522", "H -1.681 2.917 -1.319", "H 0.369 2.447 3.464", "H 2.231 1.724 2.834", "H 1.334 -2.058 1.534", "H 0.789 -0.811 3.528", "H -0.945 -2.025 2.359", "H 1.160 1.341 -1.305", "H -3.140 -2.548 -0.054", "H -3.881 -1.027 -0.692", "H -2.873 -0.995 0.777", "H 1.911 -2.558 -2.382", "H 0.050 -1.860 -1.343", "H 3.384 -0.865 0.545", "H 2.742 0.304 -0.248", "H 2.243 -1.406 -1.364", "H -0.231 0.466 -2.504"]}, "run_times": ["search by a learned potential (OrbMol-v2) plus a model of solvation (32 atoms): 631 s on 32 vCPUs (AMD EPYC).", "convergence of saddles, with the descents to their ends, by B3LYP-D4 in C-PCM water, in PySCF, 4 runs (32 atoms): 942 to 1,745 s each on 16 vCPUs (AMD EPYC, Intel Xeon).", "relaxation of the lowest candidates by B3LYP-D4 in C-PCM water, in PySCF, 3 runs (32 atoms): 755 to 980 s each on 16 vCPUs (AMD EPYC, Intel Xeon).", "vibrations by B3LYP-D4 in C-PCM water, in PySCF, 5 runs (32 atoms): 870 to 1,545 s each on 32 vCPUs (AMD EPYC, Intel Xeon).", "search by a learned potential (OrbMol-v2) plus a model of solvation, 3 runs (14 to 18 atoms): 19 to 634 s each on 16 vCPUs (AMD EPYC, Intel Xeon).", "relaxation of the lowest candidates by B3LYP-D4 in C-PCM water, in PySCF, 5 runs (8 to 18 atoms): 30 to 246 s each on 4 vCPUs (AMD EPYC).", "vibrations by B3LYP-D4 in C-PCM water, in PySCF, 3 runs (14 to 18 atoms): 127 to 214 s each on 16 vCPUs (AMD EPYC).", "search by a learned potential (OrbMol-v2) plus a model of solvation, 2 runs (8 to 9 atoms): 22 to 279 s each on 4 vCPUs (AMD EPYC).", "vibrations by B3LYP-D4 in C-PCM water, in PySCF, 2 runs (8 to 9 atoms): 50 to 58 s each on 4 vCPUs (AMD EPYC).", "def2-TZVPD single points in PySCF, in four functionals in SMD water, and in ωB97M-V also in C-PCM and a vacuum, 5 runs (32 atoms): 716 to 1,029 s each on 8 vCPUs (AMD EPYC).", "def2-TZVPD single points in PySCF, in four functionals in SMD water, and in ωB97M-V also in C-PCM and a vacuum, 5 runs (8 to 18 atoms): 44 to 325 s each on 4 vCPUs (AMD EPYC)."]}